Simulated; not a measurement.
{"formula": "BiSbTe3", "space_group": "R3m", "property": "doping limits", "method": {"name": "r²SCAN+rVV10 supercells of the charged native defects, at one k-point, corrected for their size, and set against HSE06's band edges", "program": "VASP 6.6.1, with our DFT code for the band edges and the permittivity, and pydefect 0.10.1 for the correction", "known_error": "Where two crystals' limits differed by 0.75 eV or more, the one with the lower value had reached the higher measured carrier density in 26 of 26 p-type pairs, mostly against three oxides, and 36 of 47 n-type ones, and in wide gaps the limits can be too hopeful by 0.7 eV or more."}, "notes": ["A limit is the Fermi level at which the first of these native defects costs nothing, and says nothing of whether a dopant dissolves or is shallow.", "The remaining notes are on the crystal's structure and ground state.", "Without spin–orbit coupling, the gap in r²SCAN+rVV10 of a compound of Pb, Bi or Po can be far wider than the real one, as it is in PbTe and Bi₂Te₃.", "With spin–orbit coupling a gap in r²SCAN+rVV10 is usually too narrow, so it needn't be nearer the real one than the gap without."], "caution": "Some of these results are doubtful; see the notes after them.", "structure": {"cell": {"a": 4.338, "c": 31.251}, "sites": [["Bi", "3a", 0, 0, 0], ["Sb", "3a", 0, 0, 0.2046], ["Te", "3a", 0, 0, 0.3893], ["Te", "3a", 0, 0, 0.6006], ["Te", "3a", 0, 0, 0.8181]], "relaxed_in": "r²SCAN+rVV10", "starting_structure": "a calculated one from the Materials Project"}, "values": {"host_band_gap_eV": 0.64, "p_type_limit_above_valence_band_eV": -0.22, "n_type_limit_below_conduction_band_eV": 0.17, "growth_for_these_limits": "the best for each doping"}, "ground_state": {"method": "r²SCAN+rVV10", "program": "our DFT code", "energy_above_hull_meV_per_atom": 2, "magnetic_order": "none"}, "notes_on_the_results": {"notes": ["The limits are from vacancies of Bi, Sb and Te; interstitial Bi, Sb and Te; the antisites Te on Bi, Te on Sb, Bi on Sb, Sb on Bi, Bi on Te and Sb on Te. Net charges are in brackets, with any spin. With its electrons paired, each is taken at its usual charges. Unpaired electrons are tried where one of those states has a level for them. A listed state needn't be the defect's stable one anywhere in the gap, and at a high charge may include carriers that the host traps beside it. The supercell has 50 atoms, and its images lie 11.5 Å apart. There, at one mean-value k-point, away from Γ, VASP relaxed 35 defect structures with PBEsol, and then, with r²SCAN+rVV10, each defect's best at each charge that it held. A relaxation stops, often at its first step in the second functional, once it is predicted to gain under 4 meV more in the first or 8 meV in the second, and that gain is counted. One that runs out of steps may have up to 50 meV left. The size correction (after Kumagai and Oba) uses a static permittivity of 23 to 150 by axis, from our DFT code's perturbation theory with r²SCAN. That functional gives this crystal a direct gap of only 0.51 eV, so the permittivity is a rough one, from a coarse k-mesh that avoids the points of high symmetry.", "Aligned by the mean electrostatic potential, HSE06's valence-band top lies 0.14 eV below r²SCAN+rVV10's, and its conduction-band bottom 0.03 eV above r²SCAN+rVV10's, whose gap is 0.47 eV with the supercell's settings. Spin–orbit coupling is left out, and may narrow that gap by up to about 1 eV. The chemical potentials are bounded by the crystal's competing phases, calculated in our DFT code with r²SCAN+rVV10 at 0 K. Any lower form of its own formula is ignored. These energies put the crystal 2 meV per atom above its competing phases of other formulas, which is within the functional's error, so it is taken as level with them, which narrows the chemical potentials' range or fixes them.", "p-type limit: −0.22 eV, counted from the valence-band top into the gap, and so inside the band. Only with the Fermi level there would interstitial Sb (3+) cost nothing. By HSE06's edges that is too near the edge to tell whether p-type doping is hindered. This is with chemical potentials, counted from the elements at 0 K, of −0.67 eV for Bi, −0.33 eV for Sb and 0.00 eV for Te, in equilibrium with elemental Te, solid Bi₂Te₃ from the Materials Project and solid BiSb₃Te₆ from the Materials Project.", "In that growth, with the Fermi level at the valence-band top, the formation energies, in the order in which the donors would pin it, are 0.67 eV for interstitial Sb (3+), 0.25 eV for Te on Bi (+), 0.78 eV for interstitial Bi (3+), 0.30 eV for Te on Sb (+) and 0.79 eV for the Te vacancy (2+). Interstitial Sb (3+) has 6 Te at 2.99 to 3.02 Å, 1 Sb at 3.53 Å and 1 Bi at 3.59 Å.", "n-type limit: 0.17 eV, counted from the conduction-band bottom into the gap. With the Fermi level there, the Sb vacancy (3−) and Sb on Te (−) cost nothing. By HSE06's edges that is too near the edge to tell whether n-type doping is hindered. This is with chemical potentials, counted from the elements at 0 K, of −0.35 eV for Bi, −0.01 eV for Sb and −0.21 eV for Te, in equilibrium with solid Bi₂Te₃ from the Materials Project and solid BiSb₃Te₆ from the Materials Project.", "In that growth, with the Fermi level at the conduction-band bottom, the formation energies, in the order in which the acceptors would pin it, are −0.51 eV for the Sb vacancy (3−), −0.17 eV for Sb on Te (−), −0.39 eV for the Bi vacancy (3−), 0.09 eV for Bi on Te (−), 1.20 eV for the Te vacancy (2−), 2.11 eV for interstitial Te (2−) and 2.25 eV for interstitial Te (−, spin 1/2). Around the Sb vacancy (3−), its 6 nearest Te (at first 3.01 to 3.18 Å away) move about 0.05 Å inwards.", "Interstitial Bi (5+), interstitial Bi (4+), interstitial Sb (5+), interstitial Sb (4+), Bi on Sb (2+), Bi on Sb (+), Sb on Bi (2+) and Sb on Bi (+) are left out, since each doesn't hold that charge here, and takes electrons from the valence band or from distant atoms. The Te vacancy (−) is left out, since it doesn't hold that charge here, and gives electrons to the conduction band or to distant atoms. Whether a defect holds a charge was tested only in PBEsol or r²SCAN, so a state that is left out might be held with the Fermi level between r²SCAN's band edge and HSE06's. The p-type limit lies beyond r²SCAN's own band edge, so such a state could pin the Fermi level sooner. A hole or an electron in a wide orbital that is made of a band's own states is taken to move with that band's edge from r²SCAN to HSE06. The formation energies above include that change, which is 0.14 eV for interstitial Te (−, spin 1/2)."]}, "run_times": {"this_property": ["Our DFT code, r²SCAN single point, 2 runs (5 atoms): 9 s (64 k-points) and 10 s (338 k-points) on 4 vCPUs.", "Our DFT code, r²SCAN single point with band energies, 4 runs (5 atoms): from 8 s (144 k-points, bands at 14 k-points) to 15 s (144 k-points, bands at 88 k-points) on 4 vCPUs, summing to 39 s.", "Our DFT code, HSE06 single point with band energies (5 atoms, 100 k-points, bands at 9 k-points): 97 s on 16 vCPUs (AMD EPYC).", "Our DFT code, r²SCAN DFPT permittivity and Born charges with their ground state (5 atoms, 50 k-points): 2.5 min on 4 vCPUs (AMD EPYC).", "Our DFT code, r²SCAN DFPT Γ-point phonons with their ground state (5 atoms, 50 k-points): 6.8 min on 4 vCPUs (Intel Xeon 6975P-C).", "pydefect, finite-size charge corrections, 47 runs: 2 s each on 4 vCPUs (Intel Xeon), summing to 94 s.", "Its runs, timed or not, include those on the perfect crystal, and any on an element, but not those behind its hull of competing phases."]}}